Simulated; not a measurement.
{"formula": "Cu3(SeO3)2F2", "space_group": "C2/m", "property": "magnetic ground state among collinear orders", "method": {"name": "r²SCAN+rVV10", "program": "dft", "known_error": "On insulators without a U in our tests, it told rightly whether a magnet has a net moment or is an antiferromagnet in 124 of 135, missed measured ordered moments by 0.4 μB on average, and gave an order to 9 of 22 that really have none. Its competing phases and elements may have used any of our builds. Put on one zero, their energies agreed within 0.13 meV per atom in nine of ten, but about one magnetic run in fifty ended in another state."}, "notes": ["The moments are spins alone, and a site's is that within a sphere whose radius is about 0.4 of its atom's shortest bond.", "A label such as Cu1 counts that element's sites, in the structure's order.", "r²SCAN binds monovalent Cu in oxides too weakly against divalent Cu and the metal, by about 0.1 eV for each Cu atom in our test against measurement. So it makes Cu₂O unstable against CuO and Cu, though the real one is stable.", "Without a U, the gap in r²SCAN+rVV10 of a compound with moments on an open d shell can be several times too narrow."], "caution": "Some of these results are doubtful; see the notes after them.", "structure": {"cell": {"a": 8.665, "b": 6.171, "c": 6.677, "beta": 109.04}, "sites": [["Cu", "2a", 0, 0, 0], ["Cu", "4i", 0.4583, 0, 0.2387], ["Se", "4i", 0.1587, 0, 0.6939], ["O", "4i", 0.3513, 0, 0.8562], ["O", "8j", 0.0674, 0.1916, 0.8134], ["F", "4i", 0.3151, 0, 0.393]], "relaxed_in": "r²SCAN+rVV10", "starting_structure": "a calculated one, made by putting other elements into a structure from the Materials Project or the Crystallography Open Database and relaxing it with the learned potential PET-OMat"}, "values": {"magnetic_order": "antiferromagnetic", "kind_of_order_is_decided_in_this_method": true, "net_moment_μB_per_formula_unit": 0.0, "site_moments_μB": {"Cu1": [0.6, -0.6], "Cu2": [0.68, -0.68], "O1": [0.05, -0.05], "F": [0.07, -0.07]}, "list_of_orders": [{"order": "the ground state's order (spins opposed in all of the Cu2–Cu2 pairs at 3.24 Å, none at 3.53 Å, all of the Cu1–Cu2 pairs at 3.56 Å and none at 3.85 Å)", "energy_meV_per_magnetic_atom": -63}, {"order": "spins opposed in none of the Cu2–Cu2 pairs at 3.24 Å, none at 3.53 Å, all of the Cu1–Cu2 pairs at 3.56 Å and none at 3.85 Å", "energy_meV_per_magnetic_atom": -62}, {"order": "spins opposed in all of the Cu2–Cu2 pairs at 3.24 Å, none at 3.53 Å, all of the Cu1–Cu2 pairs at 3.56 Å and all at 3.85 Å", "energy_meV_per_magnetic_atom": -58}, {"order": "parallel spins", "energy_meV_per_magnetic_atom": 0}]}, "ground_state": {"method": "r²SCAN+rVV10", "program": "dft", "energy_above_hull_meV_per_atom": 61}, "notes_on_the_results": {"notes": ["By their coarse meshes of k-points, the list's energies can be several meV off.", "In a separate calculation of its elastic constants at 0 K, a strain lowered the structure's energy, so it came out mechanically unstable. These values are for it undistorted.", "Spins are opposed in all of the Cu2–Cu2 pairs at 3.32 Å and in none at 3.49 Å.", "This is the lowest state found from 19 collinear starts. The list's distances and energies, per Cu, are from rougher runs with fewer k-points, on the structure relaxed from parallel spins. With the two compared states relaxed and with the full k-points, this state lies 69 meV per Cu below parallel spins. The list leaves out further states, from −57 up."]}}